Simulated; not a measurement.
{"formula": "ErCrO4", "space_group": "I4_122", "property": "dielectric response", "method": {"name": "r²SCAN+U (U = 1 eV on Cr) finite displacements for the vibrations and the Born charges, by forces and Berry phases, and HSE06 perturbation theory for the electronic permittivity, at 0 K, in its magnetic order", "program": "our DFT code", "known_error": "In our tests of this method on magnetic insulators in which HSE06 gave a value, most of them with a U, the electronic permittivity was typically 5% from the measured one (12 crystals, whose mean errors reached 10%), and the static one typically 7% (15, many measured at room temperature, whose mean errors reached 21%), but no tested crystal had 4f in the core."}, "notes": ["Perturbation theory here doesn't take r²SCAN with spin, so the electronic permittivity is HSE06's, on the same structure.", "The indices and the reflectance, at normal incidence, hold well below the gap and above the vibrations, and the polarisability is by Clausius and Mossotti's relation. A single permittivity is a mean over directions, and the single index and the reflectance follow from the mean electronic permittivity. The principal indices are listed lowest first, and the birefringence is their spread.", "Tensors have x along a and y in the plane of a and b, and a Born tensor is that of the atom at its site's listed position, with a row for each direction of the field.", "The listed frequencies are harmonic, at Γ and transverse, with each degenerate set given once. Stability away from Γ wasn't calculated.", "The static permittivity is for a cell that keeps its shape, so it leaves out any part from a piezoelectric strain.", "The remaining notes are on the crystal's structure and ground state.", "Er is calculated as trivalent, with its 4f electrons held in the core, so their moment and levels are left out. Its PAW file is pslibrary's, regenerated with an added f projector that was set by agreement with VASP.", "r²SCAN+U can choose the wrong magnetic order, or give one to a crystal that really has none.", "With a U, an order of the d orbitals can distort a crystal far more than it really does."], "caution": "Some of these results are doubtful; see the notes after them.", "values": {"static_permittivity": 13.8, "electronic_permittivity": 4.11, "ionic_permittivity": 9.67, "refractive_index": 2.03, "principal_refractive_indices": [1.951, 1.951, 2.173], "birefringence": 0.221, "reflectance_below_the_gap": 0.115, "electronic_polarisability_Å3_per_formula_unit": 9.34, "static_permittivity_tensor": [[9.85, 0, 0], [0, 9.85, 0], [0, 0, 21.6]], "electronic_permittivity_tensor": [[3.81, 0, 0], [0, 3.81, 0], [0, 0, 4.72]], "born_charges_e": [{"site": "Er", "mean": 4.48, "tensor": [[4.18, -0.37, 0], [-0.37, 4.18, 0], [0, 0, 5.06]]}, {"site": "Cr", "mean": 3.84, "tensor": [[3.2, 0.75, 0], [0.75, 3.2, 0], [0, 0, 5.12]]}, {"site": "O", "mean": -2.08, "tensor": [[-0.82, 0.31, 0.11], [0.18, -2.87, -1.17], [-0.07, -1.12, -2.55]]}], "infrared_active_frequencies_cm-1": [112, 158, 182, 184, 190, 251, 269, 306, 390, 398, 771, 799, 866], "permittivity_that_each_adds": [0.2, 0.07, 2.32, 2.91, 1.99, 0.02, 0.45, 0.01, 0.04, 0.17, 0.82, 0.56, 0.11], "other_optical_frequencies_cm-1": [91, 121, 240, 266, 324, 382, 430, 447, 802, 820, 905], "highest_polar_longitudinal_frequency_cm-1": 951}, "structure": {"cell": {"a": 7.046, "c": 6.193}, "sites": [["Er", "4a", 0, 0, 0], ["Cr", "4b", 0, 0, 0.5], ["O", "16g", 0.0048, 0.6841, 0.9256]], "relaxed_in": "r²SCAN+U (U = 1 eV on Cr)", "starting_structure": "a measured one from the Crystallography Open Database"}, "ground_state": {"method": "r²SCAN+U", "program": "our DFT code", "energy_above_hull_meV_per_atom": 0, "magnetic_order_without_4f_moments": "ferromagnetic"}, "notes_on_the_results": {"notes": ["Of the 9.67 that the ions add to the mean permittivity, 2.91 comes from the vibration at 184 cm⁻¹ (kinetic energy 76% O and 20% Er), 2.32 from that at 182 cm⁻¹ (36% Er, 34% O and 30% Cr) and 1.99 from that at 190 cm⁻¹ (81% O and 16% Er). The lowest vibration that adds 0.1 or more is at 112 cm⁻¹ (81% Er and 13% Cr), and adds 0.20. The polar vibrations' mean frequency, weighted by what each adds and taken over inverse squares, is 200 cm⁻¹.", "The lowest optical vibration's kinetic energy is 99% O, and the highest one's 100% O.", "Where the gap without exact exchange is narrow or closed, as it is here, HSE06's electronic permittivity can be far off.", "For comparison, the crystal was relaxed again and calculated wholly in PBEsol, with a U of 2.8 eV on Cr. Its volume there is 0.9% smaller. Its gap on the k-mesh is then 0.35 eV. That gives a mean electronic permittivity of 6.60 and a static one of 16.8, with the lowest vibration at 88 cm⁻¹. That relaxation, and any run in PBEsol with phonons or Berry phases, count in this record's times, but not in its values.", "The remaining notes are on the crystal's structure and ground state.", "The crystal's structure is within 0.1 Å of space group I4_1/amd.", "The crystal's relaxation began in space group I4_1/amd with 12 atoms in the primitive cell, and didn't keep that symmetry.", "In our tests on oxides of tetravalent or pentavalent Cr, so narrow a gap in r²SCAN with a U was typically a quarter of HSE06's. So it may be several times too narrow, though the only one that we could set against measurement was too wide."]}, "run_times": {"this_property": ["Our DFT code, r²SCAN+U finite-difference Γ-point phonons with their ground state (12 atoms, 256 k-points, spin-polarised): 6.7 min on 16 vCPUs (Intel Xeon).", "Our DFT code, r²SCAN+U single point with Berry-phase polarisation (12 atoms, 7×7×7 k-mesh, spin-polarised): 34 s on 4 vCPUs (Intel Xeon).", "Our DFT code, r²SCAN+U single point with Berry-phase polarisation, 10 runs (12 atoms, 7×7×7 k-mesh, spin-polarised): 15 to 65 s each on 16 vCPUs, summing to 6.6 min.", "Our DFT code, HSE06 single point (12 atoms, 45 k-points, spin-polarised): 4.5 min on 16 vCPUs (AMD EPYC).", "Our DFT code, HSE06 DFPT permittivity and Born charges with their ground state (12 atoms, 45 k-points, spin-polarised): 11 min on 32 vCPUs (Intel Xeon).", "Our DFT code, PBEsol+U single point, 5 runs (12 atoms, spin-polarised): from 7 s (32 k-points, light settings) to 20 s (256 k-points) on 4 vCPUs (AMD EPYC), summing to 59 s.", "Our DFT code, PBEsol+U search for the lowest filling of the orbitals, 2 runs (12 atoms, 3×3×3 k-mesh, spin-polarised, light settings): 7 to 49 s each on 4 vCPUs (AMD EPYC).", "Our DFT code, PBEsol+U relaxation (12 atoms, 5×5×5 k-mesh, spin-polarised, 8 steps): 1.7 min on 4 vCPUs (AMD EPYC).", "Our DFT code, PBEsol+U relaxation (12 atoms, 256 k-points, spin-polarised, 2 steps): 21 s on 16 vCPUs (AMD EPYC).", "Our DFT code, PBEsol+U single point with band energies (12 atoms, 256 k-points, bands at 97 k-points, spin-polarised): 45 s on 16 vCPUs (AMD EPYC).", "Our DFT code, PBEsol+U single point with band energies, 2 runs (12 atoms, 256 k-points, spin-polarised): 37 s (bands at 10 k-points) and 52 s (bands at 39 k-points) on 4 vCPUs (AMD EPYC).", "Our DFT code, PBEsol+U DFPT Γ-point phonons, permittivity and Born charges with their ground state (12 atoms, 256 k-points, 256-point k-mesh for the field's response in a reduced basis, 1,280-point k-mesh for the sum of the electric susceptibility, spin-polarised): 4.6 min on 16 vCPUs (AMD EPYC).", "Together these used 12 vCPU-hours."]}}